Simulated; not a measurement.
{"formula": "CsRbAgCl4", "space_group": "Cmcm", "property": "band gap", "method": {"name": "HSE06, without phonons or spin–orbit coupling", "program": "dft", "known_error": "In our tests HSE06 closed several narrow gaps, of up to 0.3 eV, and an optical one of 0.75 eV. A zero can also be false where the real crystal has a lower symmetry."}, "notes": ["The calculation keeps the crystal's symmetry, so it could miss a gap that needs orbitals or charges to order, or atoms to pair."], "caution": "The crystal's structure or ground state is in some doubt; see the notes after the results.", "values": {"band_gap_eV": 0.0}, "structure": {"cell": {"a": 7.136, "b": 16.66, "c": 7.125}, "sites": [["Cs", "4c", 0, 0.1048, 0.25], ["Rb", "4c", 0, 0.389, 0.25], ["Ag", "4c", 0, 0.7475, 0.25], ["Cl", "4c", 0, 0.5895, 0.25], ["Cl", "4c", 0, 0.9039, 0.25], ["Cl", "8d", 0.25, 0.25, 0]], "relaxed_in": "r²SCAN+rVV10", "starting_structure": "a calculated one from the Alexandria database"}, "ground_state": {"method": "r²SCAN+rVV10", "program": "dft", "energy_above_hull_meV_per_atom": 32, "band_gap_eV": 0.0, "magnetic_order": "none"}, "notes_on_the_results": {"notes": ["The remaining notes are on the crystal's structure and ground state.", "By the formula's charges, there are holes on its Ag or its anions, which r²SCAN+rVV10 may spread too far. So the real crystal may have moments or a gap, as most other salts with such holes do in our calculations."]}, "run_times": {"this_property": ["HSE06 single point with band energies (14 atoms, 36 k-points, bands at 7 k-points): 43 s on 16 vCPUs (Intel Xeon).", "HSE06 single point (14 atoms, 36 k-points): 12 s on 16 vCPUs (AMD EPYC).", "Together these used 15 vCPU-minutes."]}}